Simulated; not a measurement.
{"formula": "V4WFe5", "space_group": "P4/mmm", "property": "optical response and colour of a metal", "method": {"name": "r²SCAN", "program": "dft", "known_error": "In our tests on 21 metals, its reflectance near 633 nm missed the measured one by 4 percentage points in the median, but by 19 to 28 in copper, TiN and AuAl₂, and in an earlier test by 38 in VN."}, "notes": ["The spectrum is that of independent particles, without local fields or spin–orbit coupling. The free electrons' damping isn't calculated, but taken as 0.1 eV. The transitions between bands are smeared by 0.1 eV, and their lifetimes, which would smooth peaks and dips, are left out.", "A reflectance is a flat surface's at normal incidence, and the colour is that of its mirror reflection in daylight. They and ε are means over polarisations. The film is free-standing and has that mean ε, and the sunlight is AM1.5G. The sphere is far smaller than the wavelength, and a value for a range is a mean over photon energy. The dip is the lowest clear local minimum from 390 to 750 nm, and its place is only rough.", "These are the figures of the magnetic order that is given, and can change much with that order. The plasma energy and colour can be far off if the moments are false.", "The lowest plasmon is taken as the first energy at which ε₁ rises through zero with an ε₂ under 2, or under 5 if that zero is sharp. The strongest peak of energy loss can lie far higher. Over 8 eV ε₁ often grazes zero, so the plasmon can be many eV wide, and another zero could have counted. Its energy hasn't been tested against measurement.", "The remaining notes are on the crystal's structure and ground state.", "r²SCAN puts the magnetic metals Cr, Fe and Co too low in energy beside many of their compounds, so one that has been made can seem unstable, most of all where that element is among its competing phases.", "r²SCAN can give a metal moments that are too large, or that the real one lacks, and can choose the wrong order."], "structure": {"cell": {"a": 2.948, "c": 14.799}, "sites": [["V", "2g", 0, 0, 0.2027], ["V", "2g", 0, 0, 0.4009], ["W", "1a", 0, 0, 0], ["Fe", "1d", 0.5, 0.5, 0.5], ["Fe", "2h", 0.5, 0.5, 0.1077], ["Fe", "2h", 0.5, 0.5, 0.3017]], "relaxed_in": "r²SCAN", "starting_structure": "a calculated one from the Alexandria database"}, "values": {"unscreened_plasma_energy_of_free_electrons_eV": 4.21, "least_unscreened_plasma_energy_over_polarisations_eV": 3.28, "polarisation_of_plasmon_and_onset": "across c", "lowest_plasmon_eV": 16.38, "interband_onset_eV": null, "reflectance_percent": {"450 nm": 51, "550 nm": 47, "633 nm": 51, "650 nm": 53}, "permittivity_at_633_nm": {"ε1": 0.96, "ε2": 18}, "dip_in_reflectance": {"wavelength_nm": 560, "reflectance_percent": 47}, "interband_ε2": {"0.5 eV": 67, "0.75 eV": 38, "1 eV": 30, "1.25 eV": 31, "1.5 eV": 28, "2 eV": 17, "3 eV": 23, "5 eV": 10}, "colour_CIELAB": {"L*": 75, "a*": 3, "b*": -3, "C*": 4}, "sunlight_absorbed_by_an_opaque_piece_percent": 41, "daylight_through_a_10_nm_film_percent": 25, "width_of_hyperbolic_range_eV": 0.0, "absorption_of_a_small_sphere_in_water_um2_per_um3": {"400 to 700 nm": 11, "700 to 1350 nm": 5.1}, "mean_interband_ε2_from_800_to_2500_nm": 36}, "ground_state": {"method": "r²SCAN", "program": "dft", "energy_above_hull_meV_per_atom": 120, "magnetic_order": "ferrimagnetic"}, "notes_on_the_results": {"notes": ["The free electrons' plasma energy is 4.21 eV (4.6 across c and 3.3 along c). The plasmon is given for light polarised across c, where the crystal conducts best. That polarisation's ε₁ first rises through zero at 1.29 eV, but with an ε₂ of 30 that is too damped to count as a plasmon. The lowest zero that is sharp, or has little loss, is the plasmon at 16.38 eV.", "Up to 8 eV, the mean ε₂ of the transitions between bands has local peaks of 25 at 3.4 eV and 5.0 at 7.2 eV. For light polarised across c, the ε₂ of the transitions between bands is already over 1 at 0.3 eV, the lowest energy that is looked at, so no onset is given. A clear window, in which it stays under 1 just above the plasmon, is looked for only where the plasmon lies under 5 eV.", "The absorption of a small sphere of it in water has no strong, clear peak between 0.5 and 5 eV, but rises to 49 μm² per μm³ by 5 eV. The sphere's plasmon needs ε₁ near −3.5 and a small ε₂."]}, "run_times": {"this_property": ["r²SCAN single point with independent-particle optics (10 atoms, 676 k-points, 338-point k-mesh for the optics, 170 bands, k·p interpolation between the k-points, spin-polarised): 4.3 min on 4 vCPUs (AMD EPYC)."]}}